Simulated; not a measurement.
{"formula": "ErPt2", "space_group": "Fd-3m", "property": "relaxed structure and ground state", "method": {"name": "r²SCAN", "program": "VASP 6.6.1", "in_general": "The crystal is relaxed with density functional theory in VASP, a plane-wave PAW code, using r²SCAN, a meta-GGA functional, with spin. DFT starts from a learned potential's guess (PET-MAD or PET-OMat) where that lies near the starting structure, and from the starting structure too where the guess goes far. A few collinear magnetic orders are tried wherever a moment survives, and the relaxation keeps the starting symmetry unless such an order lowers it. All this is at 0 K, for perfectly ordered crystals, without zero-point energy, spin–orbit coupling, a Hubbard U or long-range dispersion forces. VASP gives the energies, forces and stresses, and our own optimiser moves the atoms and the cell, with the stress corrected for the finite cutoff.", "caveats": ["Holding 4f in the core leaves false steps in formation energy. Beyond La's own error against measurement, our sesquioxides in plain r²SCAN are bound too weakly by 0.4 eV for each Pr, 0.2 for Nd and 0.1 for Sm, Gd or Lu, and too strongly by 0.1 for Tb to Er and 0.25 for Tm.", "The steps are smaller in halides and alloys. The energy above competing phases mostly cancels these steps. A frozen 4f shell overstates the lanthanides' contraction. In our r²SCAN tests against measured cells, insulators' volumes were typically 2% too large with Pr or Nd and 1 to 2% too small with Dy to Tm, against 0.5% too large with Y, La or Lu.", "Our PAW files hold the 4f electrons of Er in the core, as those of a trivalent ion, so its 4f moments and levels are left out unless a method treats that shell by name."]}, "notes": ["Er is calculated as trivalent, with its 4f electrons held in the core, so their moment and levels are left out.", "Holding 4f in the core leaves false steps in formation energy. Beyond La's own error against measurement, our sesquioxides in plain r²SCAN are bound too weakly by 0.4 eV for each Pr, 0.2 for Nd and 0.1 for Sm, Gd or Lu, and too strongly by 0.1 for Tb to Er and 0.25 for Tm. The steps are smaller in halides and alloys. The energy above competing phases mostly cancels these steps. A frozen 4f shell overstates the lanthanides' contraction. In our r²SCAN tests against measured cells, insulators' volumes were typically 2% too large with Pr or Nd and 1 to 2% too small with Dy to Tm, against 0.5% too large with Y, La or Lu."], "values": {"volume_Å3_per_atom": 18.28, "density_g_per_cm3": 16.87, "band_gap_eV": 0.0, "magnetic_order_without_4f_moments": "none"}, "structure": {"origin_choice": 2, "cell": {"a": 7.599}, "sites": [["Er", "8a", 0.125, 0.125, 0.125], ["Pt", "16d", 0.5, 0.5, 0.5]], "relaxed_in": "r²SCAN", "starting_structure": "a measured one from the Crystallography Open Database", "before_relaxation": {"space_group": "Fd-3m", "origin_choice": 2, "cell": {"a": 7.575}, "sites": [["Er", "8a", 0.125, 0.125, 0.125], ["Pt", "16d", 0.5, 0.5, 0.5]]}}, "measured": ["Measured at an unlisted temperature: a = 7.575 Å (Transactions of the Metallurgical Society of AIME 236, 1509, 1966; COD 1524291). The relaxed volume is 0.9% larger."], "notes_on_the_results": {"notes": ["Relaxed ErPt₂: space group Fd-3m, 6 atoms in the primitive cell, 18.28 Å³ per atom, 16.87 g/cm³", "Neighbours: Er has 12 Pt at 3.15 Å and 4 Er at 3.29 Å. Pt has 6 Pt at 2.69 Å and 6 Er at 3.15 Å [icosahedron].", "Formation energy: −1.205 eV per atom, from hcp Er (space group P6_3/mmc; taken without spin, though weak 5d moments would lower it by about 20 meV per atom) and fcc Pt (space group Fm-3m).", "Magnetism: no moments. No lower state came from starting with parallel spins. Er's 4f moment is left out, since its 4f electrons are held in the core.", "Band gap (r²SCAN): none, so it is a metal. The density of states at the Fermi level, averaged over about 0.1 eV, is 0.53 per eV per atom."]}, "run_times": {"this_calculation": ["VASP, r²SCAN single point, 4 runs (6 atoms): from 61 s (6×6×6 k-mesh, light settings) to 2.1 min (6×6×6 k-mesh, spin-polarised, light settings) on 4 vCPUs (AMD EPYC), summing to 5.8 min.", "The learned potential PET-OMat, finite-difference Hessian to precondition DFT's relaxation (6 atoms): 7 s on 4 vCPUs (AMD EPYC).", "VASP, r²SCAN relaxation (6 atoms, 6×6×6 k-mesh, 2 steps): 2.4 min on 4 vCPUs (AMD EPYC).", "VASP, r²SCAN single point with band energies (6 atoms, 432 k-points, bands at 45 k-points): 2.7 min on 4 vCPUs (AMD EPYC).", "Together these used 44 vCPU-minutes."]}}